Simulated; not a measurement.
{"material": "Sn(100) on Mo₂N(100) (anti-anatase structure)", "family": "metal films on conducting carbides and nitrides", "design": {"metal": "Sn(100)", "substrate": "Mo2N(100)"}, "interface": "Sn(100) on Mo₂N(100) (anti-anatase structure)", "metal_structure": "β-tin", "model": "A clean film on a clean face, at 0 K. It is strained to a common cell with at least six of its atoms to a layer, and never to a smaller one or a multiple of that, even where the two lattices match, so it usually meets the face at many different sites. The work of adhesion is the work to part them, or twice the metal's surface energy if that is less. The contact angle follows from it by the Young–Dupré equation.", "method": "r²SCAN+rVV10 with PAW at 450 eV, in the DFT code. The learned potential PET-MAD searched for the face's reconstruction and the film's placing, and DFT relaxed the lowest that it found, with the ceramic's lower half held and the film's outer layers rigid. There is no dipole correction. Each material's crystal and surface energy, and an insulator's band edges, were calculated once beforehand, and aren't among this design's timed runs.", "check_against_measurements": {"summary": "The work of adhesion was compared with published wetting, mostly read at second hand (Samsonov 1980, Xiao 1996, Nicholas 1998, Frage 2002, and others). Nearly all is of liquid drops, whose works were divided by 0.78, the median ratio of the liquids' measured tensions to the calculated surface energies. Only six pairs on these crystals were scored, too few for a verdict. Changes between Ag, Cu, Co and Ni on TiN were 0.89 J/m² off, against 1.68 for predicting none. The one change of substrate was 2.7 J/m² off, against a single doubtful angle for Co on ZrN, so the least change is supported only for a change of metal. On TiN and TiC, Ag, Cu, Co and Sn came out 0.5 to 1.2 J/m² too high. Pairs that reacted in the laboratory or were disputed were left out, though some are allowed here, such as Co on TiC. The angle was not scored, and the height is unchecked. Those six are all on the rock salt structure. Two that were found later, Cu on Mo₂C and Ag on Ti₂SnC, were missed by 0.1 and 0.2 J/m². The second was calculated to wet fully, so its value is just twice silver's surface energy. The other structures are unchecked, as are films of Sb, Bi and compounds.", "properties": {"work of adhesion": {"bar": "missed, with an error in a change of 1.30 J/m² where at most 0.45 was allowed, on 4 independent changes where 8 were needed", "least_change_taken_as_resolved": "1.5 J/m²"}}}, "known_limit": "The work to part is the strained film's, while the metal's surface energy is the unstrained one. The contact angle, the cap on the work of adhesion and any interface energy therefore mix the two, and may be biased where the strain changes the film's area by over 5%, as it does in this cell. The size of that bias wasn't calculated.", "caution": "Some of these results are doubtful; see the notes after them.", "work_of_adhesion_J_per_m2": 1.19, "work_to_part_J_per_m2": 2.1, "work_to_part_before_sides_relax_J_per_m2": 2.75, "work_to_part_by_PET_MAD_J_per_m2": 1.58, "given_back_as_sides_relax_J_per_m2": {"film": 0.29, "ceramic": 0.36}, "contact_angle_degrees": 0, "metal_surface_energy_J_per_m2": 0.59, "ceramic_surface_energy_mean_of_both_faces_J_per_m2": 2.39, "first_layer_above_highest_ceramic_atom_angstrom": 2.39, "first_layer_to_nearest_ceramic_atom": {"Sn–Mo": {"least_angstrom": 2.79, "mean_angstrom": 2.95, "film_atoms": 10, "film_atoms_near_the_least": 8, "near_means_within_angstrom": 0.35}, "Sn–N": {"least_angstrom": 2.74, "mean_angstrom": 3.31, "film_atoms": 10, "film_atoms_near_the_least": 4, "near_means_within_angstrom": 0.35}}, "in_the_top_angstrom_of_a_cell_of_the_bare_face": "2 N and 4 Mo", "area_angstrom2": 100.7, "film_principal_strains": [0.049, 0.0374], "angle_as_laid_between_film_shortest_in_plane_bond_and_face_shortest_repeat_degrees": 0.0, "k_mesh": [3, 2, 1], "crystals": ["Mo₂N is indexed in I41/amd, with a = 4.248 Å, c = 7.903 Å, as DFT relaxed it. It started from the Crystallography Open Database's entry 1541975, which PET-MAD relaxed first."], "structure_relaxed_by_PET_MAD": {"cell_angstrom": [[4.248, 7.903, 0.0], [-8.495, 7.903, 0.0], [0.0, 0.0, 28.673]], "elements": ["Mo", "Mo", "Mo", "Mo", "Mo", "Mo", "Mo", "Mo", "Mo", "Mo", "Mo", "Mo", "N", "N", "N", "N", "N", "N", "Mo", "Mo", "Mo", "Mo", "Mo", "Mo", "Mo", "Mo", "Mo", "Mo", "Mo", "Mo", "N", "N", "N", "N", "N", "N", "Mo", "Mo", "Mo", "Mo", "Mo", "Mo", "Mo", "Mo", "Mo", "Mo", "Mo", "Mo", "N", "N", "N", "N", "N", "N", "Mo", "Mo", "Mo", "Mo", "Mo", "Mo", "Mo", "Mo", "Mo", "Mo", "Mo", "Mo", "N", "N", "N", "N", "N", "N", "Sn", "Sn", "Sn", "Sn", "Sn", "Sn", "Sn", "Sn", "Sn", "Sn", "Sn", "Sn", "Sn", "Sn", "Sn", "Sn", "Sn", "Sn", "Sn", "Sn", "Sn", "Sn", "Sn", "Sn", "Sn", "Sn", "Sn", "Sn", "Sn", "Sn", "Sn", "Sn", "Sn", "Sn", "Sn", "Sn", "Sn", "Sn", "Sn", "Sn"], "positions_angstrom": [[-6.37, 7.918, 5.732], [2.125, 7.918, 5.732], [-2.122, 7.918, 5.732], [-2.123, 12.043, 5.71], [2.125, 4.14, 5.71], [-2.123, 4.14, 5.71], [-4.248, 9.873, 5.732], [0.0, 1.969, 5.732], [0.0, 9.873, 5.732], [-4.247, 13.65, 5.711], [0.001, 5.746, 5.711], [-4.247, 5.746, 5.711], [-2.124, 10.008, 5.5], [-6.372, 10.008, 5.5], [-2.124, 2.104, 5.5], [-4.247, 7.781, 5.5], [-4.247, 15.684, 5.5], [0.001, 7.781, 5.5], [-4.248, 11.745, 7.729], [-0.0, 3.841, 7.729], [-0.0, 11.745, 7.729], [-4.248, 8.014, 7.729], [-0.0, 0.11, 7.729], [-0.0, 8.014, 7.729], [-6.372, 6.038, 7.729], [2.124, 6.038, 7.729], [-2.124, 6.038, 7.729], [-2.124, 9.769, 7.729], [-6.372, 9.769, 7.729], [2.124, 9.769, 7.729], [-4.248, 13.831, 7.729], [-0.0, 5.928, 7.729], [-4.248, 5.928, 7.729], [-2.124, 11.855, 7.729], [2.124, 3.952, 7.729], [-2.124, 3.952, 7.729], [-6.376, 7.711, 9.905], [2.124, 7.749, 9.945], [-2.122, 7.734, 9.901], [-2.121, 11.932, 9.945], [2.121, 4.008, 9.958], [-2.119, 4.074, 9.898], [-4.246, 10.084, 9.909], [-0.005, 2.18, 9.921], [0.003, 10.074, 9.91], [-4.252, 13.783, 9.956], [-0.006, 5.873, 9.951], [-4.246, 5.876, 9.942], [-2.131, 9.822, 9.873], [-6.371, 9.802, 9.87], [-2.124, 1.95, 9.894], [-4.254, 7.992, 9.859], [-0.002, 0.088, 9.882], [-0.006, 7.985, 9.876], [-4.247, 11.734, 11.952], [-0.004, 3.806, 11.967], [-4.261, 3.792, 11.96], [-4.244, 7.914, 11.934], [0.002, 0.048, 11.978], [-0.007, 7.949, 11.971], [-2.12, 13.952, 11.958], [2.116, 6.053, 11.955], [-2.123, 6.007, 11.932], [-2.123, 9.799, 11.977], [-6.371, 9.842, 11.948], [2.108, 9.745, 12.024], [-4.254, 13.804, 12.042], [-0.001, 5.883, 12.021], [-4.242, 5.861, 11.996], [-2.144, 11.866, 12.015], [-6.363, 11.887, 12.045], [-2.136, 3.909, 11.927], [-2.843, 20.557, 14.914], [-6.388, 15.645, 14.227], [-8.538, 17.841, 14.21], [-9.485, 20.864, 14.73], [-2.135, 15.749, 14.188], [-4.048, 12.821, 15.029], [-4.305, 17.853, 14.244], [-6.316, 20.301, 14.562], [-6.401, 23.499, 14.157], [-8.462, 25.734, 14.127], [-3.588, 10.989, 17.364], [-4.568, 14.684, 17.486], [-5.312, 17.698, 17.324], [-6.228, 20.89, 17.513], [-7.021, 23.879, 17.128], [-2.398, 18.644, 17.478], [-3.428, 22.149, 17.384], [-8.375, 17.212, 17.204], [-9.226, 20.153, 17.601], [-1.636, 15.593, 17.262], [-2.745, 19.802, 20.24], [-7.842, 15.06, 20.24], [-8.692, 18.221, 20.24], [-9.541, 21.383, 20.24], [-1.895, 16.641, 20.24], [-4.232, 13.48, 20.24], [-5.081, 16.641, 20.24], [-5.931, 19.802, 20.24], [-6.78, 22.964, 20.24], [-7.63, 26.125, 20.24], [-3.594, 11.108, 23.173], [-4.444, 14.27, 23.173], [-5.294, 17.431, 23.173], [-6.143, 20.592, 23.173], [-6.993, 23.754, 23.173], [-2.532, 19.012, 23.173], [-3.382, 22.173, 23.173], [-8.479, 17.431, 23.173], [-9.329, 20.592, 23.173], [-1.683, 15.85, 23.173]]}, "structure_relaxed_by_DFT": {"cell_angstrom": [[4.248, 7.903, 0.0], [-8.495, 7.903, 0.0], [0.0, 0.0, 28.673]], "elements": ["Mo", "Mo", "Mo", "Mo", "Mo", "Mo", "Mo", "Mo", "Mo", "Mo", "Mo", "Mo", "N", "N", "N", "N", "N", "N", "Mo", "Mo", "Mo", "Mo", "Mo", "Mo", "Mo", "Mo", "Mo", "Mo", "Mo", "Mo", "N", "N", "N", "N", "N", "N", "Mo", "Mo", "Mo", "Mo", "Mo", "Mo", "Mo", "Mo", "Mo", "Mo", "Mo", "Mo", "N", "N", "N", "N", "N", "N", "Mo", "Mo", "Mo", "Mo", "Mo", "Mo", "Mo", "Mo", "Mo", "Mo", "Mo", "Mo", "N", "N", "N", "N", "N", "N", "Sn", "Sn", "Sn", "Sn", "Sn", "Sn", "Sn", "Sn", "Sn", "Sn", "Sn", "Sn", "Sn", "Sn", "Sn", "Sn", "Sn", "Sn", "Sn", "Sn", "Sn", "Sn", "Sn", "Sn", "Sn", "Sn", "Sn", "Sn", "Sn", "Sn", "Sn", "Sn", "Sn", "Sn", "Sn", "Sn", "Sn", "Sn", "Sn", "Sn"], "positions_angstrom": [[-6.37, 7.918, 5.732], [2.125, 7.918, 5.732], [-2.122, 7.918, 5.732], [-2.123, 12.043, 5.71], [2.125, 4.14, 5.71], [-2.123, 4.14, 5.71], [-4.248, 9.873, 5.732], [0.0, 1.969, 5.732], [0.0, 9.873, 5.732], [-4.247, 13.65, 5.711], [0.001, 5.746, 5.711], [-4.247, 5.746, 5.711], [-2.124, 10.008, 5.5], [-6.372, 10.008, 5.5], [-2.124, 2.104, 5.5], [-4.247, 7.781, 5.5], [-4.247, 15.684, 5.5], [0.001, 7.781, 5.5], [-4.248, 11.745, 7.729], [0.0, 3.841, 7.729], [0.0, 11.745, 7.729], [-4.248, 8.014, 7.729], [0.0, 0.11, 7.729], [0.0, 8.014, 7.729], [-6.372, 6.038, 7.729], [2.124, 6.038, 7.729], [-2.124, 6.038, 7.729], [-2.124, 9.769, 7.729], [-6.372, 9.769, 7.729], [2.124, 9.769, 7.729], [-4.248, 13.831, 7.729], [0.0, 5.928, 7.729], [-4.248, 5.928, 7.729], [-2.124, 11.855, 7.729], [2.124, 3.952, 7.729], [-2.124, 3.952, 7.729], [-6.38, 7.733, 9.916], [2.121, 7.737, 9.931], [-2.124, 7.764, 9.893], [-2.12, 11.967, 9.921], [2.115, 4.029, 9.929], [-2.127, 4.042, 9.911], [-4.246, 10.041, 9.913], [-0.004, 2.144, 9.935], [-0.003, 10.032, 9.9], [-4.25, 13.75, 9.925], [-0.003, 5.832, 9.93], [-4.255, 5.833, 9.915], [-2.123, 9.859, 9.889], [-6.375, 9.827, 9.892], [-2.12, 1.929, 9.888], [-4.259, 7.945, 9.881], [-0.007, 0.049, 9.894], [-0.003, 7.938, 9.888], [-4.243, 11.754, 11.959], [0.004, 3.873, 11.969], [-4.275, 3.876, 11.946], [-4.239, 8.004, 11.97], [-0.006, 0.057, 12.002], [-0.003, 7.997, 11.993], [-2.116, 13.904, 11.958], [2.107, 6.019, 11.955], [-2.117, 6.033, 11.946], [-2.139, 9.756, 11.998], [-6.363, 9.814, 11.981], [2.108, 9.81, 11.983], [-4.256, 13.821, 11.975], [-0.001, 5.944, 11.982], [-4.232, 5.955, 11.944], [-2.145, 11.816, 11.961], [-6.363, 11.856, 11.981], [-2.138, 3.953, 11.929], [-2.822, 20.504, 14.864], [-6.421, 15.642, 14.178], [-8.516, 17.891, 14.144], [-9.387, 20.853, 14.605], [-2.126, 15.753, 14.151], [-4.0, 12.975, 14.892], [-4.336, 17.842, 14.171], [-6.206, 20.426, 14.579], [-6.392, 23.538, 14.156], [-8.462, 25.8, 14.162], [-3.508, 11.094, 17.205], [-4.542, 14.731, 17.406], [-5.175, 17.725, 17.086], [-6.139, 20.994, 17.462], [-7.002, 23.952, 17.046], [-2.289, 18.676, 17.366], [-3.356, 22.283, 17.19], [-8.25, 17.329, 17.036], [-9.166, 20.248, 17.437], [-1.6, 15.634, 17.1], [-2.678, 19.8, 20.096], [-7.776, 15.058, 20.096], [-8.625, 18.22, 20.096], [-9.475, 21.381, 20.096], [-1.829, 16.639, 20.096], [-4.165, 13.478, 20.096], [-5.015, 16.639, 20.096], [-5.864, 19.801, 20.096], [-6.714, 22.962, 20.096], [-7.563, 26.123, 20.096], [-3.528, 11.107, 23.03], [-4.378, 14.268, 23.03], [-5.227, 17.43, 23.03], [-6.077, 20.591, 23.03], [-6.926, 23.752, 23.03], [-2.466, 19.01, 23.03], [-3.316, 22.172, 23.03], [-8.413, 17.43, 23.03], [-9.262, 20.591, 23.03], [-1.616, 15.849, 23.03]]}, "work_of_adhesion_is_capped": "The calculated work to part is larger than the metal's own work of cohesion, so the work of adhesion is the latter. The work to part is the interface's, and a margin of under about 0.1 J/m² doesn't settle which would break first.", "notes_on_the_results": {"warnings": ["The first layer's atoms have moved sideways against one another by 0.9 Å in rms, so that layer has turned or rearranged under the rest of the film, and the results are for that structure. In PET-MAD this placing takes 1.58 J/m² to part, against a median of 1.50 for all 16.", "Relaxed from where they part, the two sides would give 2.20 J/m². The work to part is less, since a side lies lower when it's relaxed as it was first made."]}, "run_times": ["search of a film's placings with PET-MAD (112 atoms): 98 s on 16 vCPUs (AMD EPYC).", "r²SCAN+rVV10 relaxation of a slab, 5 runs (40 to 112 atoms): 27 to 788 s each on 16 vCPUs (AMD EPYC, Intel Xeon)."]}